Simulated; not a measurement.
{"formula": "HfTi3Zn2", "space_group": "P4mm", "property": "orbital make-up of the electronic states", "method": {"name": "r²SCAN, with Löwdin's projections of the states", "program": "our DFT code", "known_error": "In our tests on 61 crystals, our DFT code and VASP agreed within 0.05 eV on a centre and 1 point on a share nine times in ten, but another choice of orbitals often changes a share by 10 to 60% of itself, and typically moves a centre by 0.1 eV, or by 0.3 for an early metal's d and 0.7 for a metal's p."}, "notes": ["Our DFT code projects the states on free atoms' orbitals, made orthogonal by Löwdin's method, and our own script averages over energy, so counts and shares are approximate.", "A shell's centre is the mean energy of the middle 80% of its filled states, over all its element's atoms, and its marks are the means around their 10% and 90% points. Its count includes its share of the bonds, so a formally empty shell has one too.", "In our tests against measurement (in arXiv:1505.05245 and arXiv:2007.11150), r²SCAN put the d states of Zn and Cd 1.6 to 3.2 eV too high.", "Energies are from the Fermi level, and states are counted down to −17 eV. A shell may have gaps between its marks, so its centre is a mean and needn't be a level. Weight in a distant band can pull a mark far out, and the centre too.", "Densities of states are of both spins, and are converged to about 5%, except beside narrow peaks and in dips. Those at the Fermi level are averaged over about 0.1 eV, so beside a steep edge they take in its tail.", "The rest of the states lies in shells that aren't named, such as most elements' outer s, or in no orbital, as between the atoms. Most metals' empty p shells aren't projected on, so their neighbours' counts and shares take in part of that weight.", "These states are calculated without spin–orbit coupling, which would split Hf 5d."], "structure": {"cell": {"a": 3.091, "c": 10.635}, "sites": [["Hf", "1a", 0, 0, 0], ["Ti", "1a", 0, 0, 0.3344], ["Ti", "1b", 0.5, 0.5, 0.5002], ["Ti", "1b", 0.5, 0.5, 0.8145], ["Zn", "1a", 0, 0, 0.6558], ["Zn", "1b", 0.5, 0.5, 0.1807]], "relaxed_in": "r²SCAN", "starting_structure": "a calculated one from the Open Quantum Materials Database"}, "values": {"filled_shells": {"Hf 5d": {"electrons_per_atom": 3.3, "centre_eV": -1.78, "lower_mark_eV": -4.4, "upper_mark_eV": -0.6}, "Ti 3d": {"electrons_per_atom": 3.0, "centre_eV": -1.36, "lower_mark_eV": -3.4, "upper_mark_eV": -0.4}, "Zn 3d": {"electrons_per_atom": 9.9, "centre_eV": -7.32, "lower_mark_eV": -7.5, "upper_mark_eV": -7.1}}, "states_at_the_fermi_level_per_eV_per_atom": 0.89, "mean_states_per_eV_per_atom_in_ranges_from_the_fermi_level": {"−1.5 to 0 eV": 0.99, "−0.3 to 0 eV": 0.73, "0 to 0.3 eV": 0.86, "0 to 1.5 eV": 1.28}, "shares_at_the_fermi_level_percent": {"Ti 3d": 63, "Hf 5d": 13, "Zn 3d": 1, "the rest": 23}, "states_at_the_fermi_level_per_eV_per_atom_of_its_element": {"Hf 5d": 0.7, "Ti 3d": 1.13, "Zn 3d": 0.019}}, "ground_state": {"method": "r²SCAN", "program": "our DFT code", "energy_above_hull_meV_per_atom": 12, "magnetic_order": "none"}, "notes_on_the_results": {"notes": ["Within 1.5 eV of the Fermi level the density of states, per eV and atom and averaged over about 0.1 eV, is highest (2.09) at +1.25 eV. Within 1.5 eV of the Fermi level it is lowest (0.60) at +0.50 eV."]}, "run_times": {"this_property": ["Our DFT code, r²SCAN single point with density of states (6 atoms, 484 k-points, 3,087-point k-mesh for the density of states): 65 s on 4 vCPUs (AMD EPYC)."]}}